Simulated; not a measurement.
{"formula": "Ni14RhAu", "space_group": "Amm2", "property": "band gap", "method": {"name": "HSE06, without phonons or spin–orbit coupling", "program": "dft", "known_error": "In our tests HSE06 closed several narrow gaps, of up to 0.3 eV, and an optical one of 0.75 eV. A zero can also be false where the real crystal has a lower symmetry."}, "notes": ["The remaining notes are on the crystal's structure and ground state.", "r²SCAN can give a metal moments that are too large, or that the real one lacks, and can choose the wrong order."], "values": {"band_gap_eV": 0.0}, "structure": {"cell": {"a": 8.201, "b": 5.105, "c": 8.67}, "sites": [["Ni", "2a", 0, 0, 0], ["Ni", "2a", 0, 0, 0.5007], ["Ni", "4c", 0.2411, 0, 0.1652], ["Ni", "4c", 0.2459, 0, 0.6674], ["Ni", "4d", 0, 0.2486, 0.7495], ["Ni", "4e", 0.5, 0.2491, 0.5869], ["Ni", "8f", 0.2395, 0.2469, 0.9203], ["Rh", "2b", 0.5, 0, 0.8383], ["Au", "2b", 0.5, 0, 0.3373]], "relaxed_in": "r²SCAN", "starting_structure": "a calculated one from the Alexandria database"}, "ground_state": {"method": "r²SCAN", "program": "dft", "energy_above_hull_meV_per_atom": 75, "band_gap_eV": 0.0, "band_gap_with_spin_orbit_eV": 0.0, "magnetic_order": "ferromagnetic"}, "notes_on_the_results": {"notes": ["Neither spin has a gap at the Fermi level in HSE06."]}, "run_times": {"this_property": ["HSE06 single point with band energies (16 atoms, 108 k-points, bands at 12 k-points, spin-polarised): 7.2 min on 16 vCPUs (AMD EPYC).", "HSE06 single point (16 atoms, 108 k-points, spin-polarised): 5.4 min on 16 vCPUs (Intel Xeon).", "Together these used 3.4 vCPU-hours."]}}